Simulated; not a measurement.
{"formula": "Mo5Ge3", "space_group": "I4/mcm", "property": "pair of antisites", "of": {"defect": "Ge and Mo on each other's sites", "charge": 0}, "method": {"name": "r²SCAN supercell, relaxed in a fixed cell", "program": "dft", "known_error": "It wasn't checked against measurement; in seven tests a larger cell changed it by up to 0.34 eV, and may change it by more where the two atoms aren't neighbours or leave their sites."}, "notes": ["Two nearby atoms of unlike elements, from among Ge and Mo, were exchanged in a supercell of 48 atoms that repeats every 9.8 Å, and all atoms were relaxed in the fixed cell.", "An element's sites are numbered in the order in which the structure lists them."], "values": {"energy_to_exchange_two_nearby_atoms_eV": 2.14}, "structure": {"cell": {"a": 9.847, "c": 4.958}, "sites": [["Mo", "4b", 0, 0.5, 0.25], ["Mo", "16k", 0.0775, 0.23, 0], ["Ge", "4a", 0, 0, 0.25], ["Ge", "8h", 0.1678, 0.6678, 0]], "relaxed_in": "r²SCAN", "starting_structure": "a calculated one from the Materials Project"}, "ground_state": {"method": "r²SCAN", "program": "dft", "energy_above_hull_meV_per_atom": 47, "magnetic_order": "none"}, "notes_on_the_results": {"notes": ["The cheapest pair is Ge2–Mo2 (2.62 Å), whose exchange takes 2.14 eV.", "The mean distance to the atoms that were nearest to each site goes from 2.70 to 2.73 Å with Mo on Ge2's site (9 Mo and 1 Ge, which end at 2.49 to 2.88 Å) and from 2.70 to 2.80 Å with Ge on Mo2's site (2 Mo and 5 Ge, which end at 2.51 to 3.04 Å).", "A learned potential (PET-OMat) gave DFT its first guesses, and found no other low minimum by pushing the atoms around this pair, leaving aside any in which it goes back. Also relaxed: Ge2–Mo1 (2.65 Å), 0.08 eV higher; Ge2–Mo2 (2.58 Å), 0.35 eV higher; Ge1–Mo2 (2.69 Å), 0.42 eV higher; Ge2–Mo2 (2.82 Å), 0.64 eV higher; Ge1–Mo1 (4.92 Å), 0.98 eV higher; Ge1–Mo1 (5.51 Å), 1.05 eV higher. Part of that comparison is only on the relaxation's coarser k-points."]}, "run_times": {"this_property": ["The learned potential PET-OMat, relaxations of a supercell with an antisite pair (48 atoms, 7 defect positions): 34 s on 16 vCPUs (AMD EPYC).", "r²SCAN relaxation in a fixed cell, 8 runs (48 atoms, 3×3×3 k-mesh): from 46 s (5 steps) to 89 s (6 steps) on 16 vCPUs (AMD EPYC), summing to 8.8 min.", "r²SCAN single point, 16 runs (48 atoms): from 60 s to 2.7 min (both of those: 3×3×3 k-mesh, spin-polarised) on 16 vCPUs (AMD EPYC), summing to 25 min.", "r²SCAN single point, 2 runs (16 atoms): 23 s (81 k-points) and 4.1 min (600 k-points) on 4 vCPUs (Intel Xeon).", "Together these used 9.5 vCPU-hours.", "Its runs, timed or not, include those on the perfect crystal."]}}